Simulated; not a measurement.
{"formula": "Ce3O4Br", "space_group": "Cmcm", "property": "Bader charges", "method": {"name": "r²SCAN+U (U = 1 eV on Ce), with Bader's analysis of the density", "program": "our DFT code", "known_error": "In our tests on over 100 crystals, our DFT code's and VASP's mean charges of an element differed by 0.01 e in the median, and by about 0.3 e at most, in perchlorates, where our DFT code's match a calculation with all the electrons."}, "notes": ["A Bader charge is not an oxidation state: in a salt it's usually smaller, and in an alloy it also counts how the atoms share the space.", "Our own script averages the atoms' charges, and gives any maximum of the density on a bond between two like atoms of a non-metal or metalloid to those atoms.", "The remaining notes are on the crystal's structure and ground state.", "In our tests on UO₂, CeO₂ and CeF₃, the gap in r²SCAN+U was about 1 to 3 eV too narrow (against the measured gaps in Chen and Kaltsoyannis, J. Phys. Chem. C 126, 11426, 2022; Lukens et al., Chemical Science, 2023; and Itoh et al., Journal of Luminescence, 2009).", "r²SCAN+U can choose the wrong magnetic order, or give one to a crystal that really has none."], "caution": "The crystal's structure or ground state is in some doubt; see the notes after the results.", "structure": {"cell": {"a": 4.249, "b": 12.393, "c": 12.26}, "sites": [["Ce", "4c", 0, 0.3795, 0.25], ["Ce", "8f", 0, 0.3205, 0.6017], ["O", "4c", 0, 0.5641, 0.25], ["O", "4c", 0, 0.8017, 0.25], ["O", "8f", 0, 0.2664, 0.0903], ["Br", "4a", 0, 0, 0]], "relaxed_in": "r²SCAN+U (U = 1 eV on Ce)", "starting_structure": "a guess, made by putting other elements into another crystal's structure, and relaxing or resizing it with learned potentials"}, "values": {"mean_charges_e": {"Ce": 2.09, "O": -1.37, "Br": -0.8}, "mean_basin_volumes_Å3": {"Ce": 19.5, "O": 16.2, "Br": 37.8}}, "ground_state": {"method": "r²SCAN+U", "program": "our DFT code", "energy_above_hull_meV_per_atom": 0, "magnetic_order": "ferromagnetic", "kind_of_order_is_decided_in_this_method": false}, "notes_on_the_results": {"notes": ["The remaining notes are on the crystal's structure and ground state.", "The magnetic order is undecided, since the lowest states are too close to rank with confidence.", "The gap depends on the order: in r²SCAN+U and on the same k-points, another state, with opposed spins and no net moment, has a gap that is 0.10 eV wider."]}, "run_times": {"this_property": ["Our DFT code, r²SCAN+U single point with Bader charges (16 atoms, 162 k-points, spin-polarised): 92 s on 16 vCPUs (Intel Xeon)."]}}